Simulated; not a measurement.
{"formula": "Yb3PbO", "space_group": "Pm-3m", "property": "Seebeck coefficient against doping and temperature", "of": {"carriers": "electrons"}, "method": {"name": "Boltzmann equation at a constant relaxation time, on HSE06's bands with spin–orbit coupling", "program": "The DFT code and BoltzTraP2 26.3.1", "known_error": "In our tests on five undoped semimetals at 300 K, it had the wrong sign in two, and missed the measured coefficients by 8 to 79 μV/K, while it gave another, Fe₂VAl, a false gap of about 1 eV. In later tests with the DFT code on ScAs and WSi₂, whose bands overlap by over 1 eV, it had the right signs, and missed their small coefficients by up to 7 μV/K. In our tests on 16 doped crystals with gaps under 1 eV in r²SCAN, it missed 66 measured coefficients by 20 μV/K in the median, and nine in ten by under 70. Our tests had bands that were fitted to HSE06's levels at fewer k-points."}, "notes": ["The undoped values hang on the gap, and the coefficient above all on the assumption that electrons and holes have the same relaxation time.", "Each mass is that of one parabolic band with as many electrons and the same conductivity or Seebeck coefficient. Those are of the electrons alone, and count the undoped crystal's own among them.", "While one sign of carrier conducts, the coefficient depends on how the relaxation time changes with energy, and not on its length. The second set of values has scattering in proportion to the density of states, which in doped crystals missed measurements by more, nearly always falling short, and sometimes had the wrong sign.", "The highest power factor is sought among the dopings of 10¹⁷ to 10²¹ per cm³ that give the coefficient the carriers' own sign, and leave the Fermi level within 0.5 eV of the gap.", "Doping only moves the Fermi level in the static crystal's bands, which is crude at 10²¹ per cm³. Phonon drag and polarons are left out, and whether the crystal can be so doped or so heated isn't calculated.", "The remaining notes are on the crystal's structure and ground state.", "r²SCAN binds trivalent Yb too weakly, by about 0.6 eV for each Yb atom beyond its usual error, and divalent YbCl₂ by 0.4, in our tests against measurement."], "caution": "Some of these results are doubtful; see the notes after them.", "values": {"net_doping_per_cm3": [1e+18, 1e+19, 1e+20, 1e+21], "seebeck_coefficient_microvolt_per_K": {"300 K": [-138, -231, -87, -12], "600 K": [-35, -100, -132, -25], "900 K": [-32, -50, -124, -41]}, "seebeck_coefficient_with_scattering_by_density_of_states_microvolt_per_K": {"300 K": [-104, -102, -53, 0], "600 K": [-24, -59, -82, -2], "900 K": [-18, -29, -77, -6]}, "conductivity_over_relaxation_time_1e18_per_ohm_m_s": {"300 K": [0.6, 2.4, 19, 62], "600 K": [4.3, 4.7, 16, 63], "900 K": [9.5, 9.7, 16, 63]}, "undoped_seebeck_coefficient_microvolt_per_K": {"300 K": -11, "600 K": -27, "900 K": -30}, "undoped_seebeck_coefficient_with_scattering_by_density_of_states_microvolt_per_K": {"300 K": -48, "600 K": -20, "900 K": -16}, "undoped_conductivity_over_relaxation_time_1e18_per_ohm_m_s": {"300 K": 0.54, "600 K": 4.3, "900 K": 9.5}, "undoped_carriers_of_each_sign_per_cm3": {"300 K": 1.1e+18, "600 K": 1.3e+19, "900 K": 3.7e+19}, "fermi_level_above_the_conduction_band_bottom_eV": {"300 K": [-0.03, 0.02, 0.12, 0.48], "600 K": [-0.03, -0.01, 0.1, 0.47], "900 K": [-0.03, -0.02, 0.07, 0.46]}, "conductivity_mass_in_electron_masses": {"300 K": [0.11, 0.12, 0.15, 0.45], "600 K": [0.16, 0.16, 0.18, 0.45], "900 K": [0.2, 0.2, 0.22, 0.45]}, "seebeck_mass_in_electron_masses": {"300 K": [0.55, 0.63, 0.66, 0.4], "600 K": [0.62, 0.62, 0.59, 0.42], "900 K": [0.57, 0.57, 0.55, 0.46]}, "highest_power_factor_over_relaxation_time_1e10_W_per_m_K2_s": {"300 K": 19, "600 K": 28, "900 K": 28}, "doping_at_that_power_factor_per_cm3": {"300 K": 4e+19, "600 K": 9e+19, "900 K": 2e+20}, "seebeck_coefficient_at_that_power_factor_microvolt_per_K": {"300 K": -147, "600 K": -138, "900 K": -114}, "gap_of_these_bands_eV": 0.09}, "structure": {"cell": {"a": 4.789}, "sites": [["Yb", "3c", 0, 0.5, 0.5], ["Pb", "1a", 0, 0, 0], ["O", "1b", 0.5, 0.5, 0.5]], "relaxed_in": "r²SCAN", "starting_structure": "a measured one from the Crystallography Open Database"}, "ground_state": {"method": "r²SCAN", "program": "dft", "energy_above_hull_meV_per_atom": 0, "magnetic_order": "none"}, "notes_on_the_results": {"notes": ["HSE06's levels were calculated at every k-point. A rough fit to them, from r²SCAN's bands, served only to choose the first of those k-points.", "The bands have a gap of 0.09 eV, against an overlap of 0.06 eV in r²SCAN with spin–orbit coupling. A narrow gap or an overlap can change much with the method, and these results with it. HSE06 was made self-consistent on a thin k-mesh, which can widen a narrow gap by about 0.05 eV. HSE06 places f bands only roughly, so these results would be unreliable if the narrow f bands of Yb lay near a band edge, which this calculation doesn't tell.", "Within 0.3 eV of their bottom, the conduction bands have minima at a point near k = (0.17, 0, 0) (6 valleys). Here k is in the reciprocal axes of the conventional cell. Valleys with a barrier of under 15 meV between them count as one. Where two bands cross, the interpolation can make the crossing look like a valley.", "The sums count the calculated bands' states within 1.2 eV of the band edges, with BoltzTraP2's limit on the Fermi function's argument (fd._FD_XMAX) set to 60. For the second set, our script finds the mean squared velocity at each energy in bins of 0.005 meV, on up to eight randomly shifted k-meshes.", "BoltzTraP2 interpolated the bands from 178 k-points that symmetry leaves distinct, and misses further points near the edges by about 1 meV. As a check, the sums were repeated with those further points in the interpolation, and on a coarser mesh of the interpolated bands, each time with other random shifts. That changes the given tables of Seebeck coefficients and conductivities by 2% or less, with a coefficient's size taken as at least 86 μV/K and at most 500.", "If the real crystal has a gap, even HSE06 may leave it too narrow or closed, since the structure was relaxed without one, which can move the bonds that set it.", "The undoped crystal's own electrons and holes change the coefficient by 10 μV/K or more up to 10¹⁸ per cm³ at 300 K, up to 10¹⁹ at 600 K and up to 10²⁰ at 900 K, and the second set's often at heavier doping and lower temperature too. Those values hang on the gap, and on giving electrons and holes the same relaxation time.", "The remaining notes are on the crystal's structure and ground state.", "r²SCAN puts ytterbium's filled 4f states too high, which often closes a gap. In that functional the crystal's electrons nearly fill whole bands, so the real one may well be a semiconductor."]}, "run_times": {"this_property": ["r²SCAN+SOC single point with band energies, 4 runs (5 atoms, 500 k-points): from 16 s (bands at 4 k-points) to 19 s (bands at 28 k-points) on 4 vCPUs (AMD EPYC), summing to 70 s.", "r²SCAN+SOC single point with band energies, 3 runs (5 atoms, 500 k-points): from 13 s (bands at 62 k-points) to 16 s (bands at 78 k-points) on 16 vCPUs (AMD EPYC), summing to 42 s.", "Gaussian-process model of a hybrid's correction to the bands, 5 runs: 2 to 5 s each on 4 vCPUs (AMD EPYC), summing to 16 s.", "HSE06+SOC single point with band energies, 6 runs (5 atoms, 32 k-points, light settings): from 3.9 min (bands at 11 k-points) to 2.1 h (bands at 222 k-points) on 16 vCPUs, summing to 2.6 h.", "BoltzTraP2, band interpolation and Boltzmann transport, 3 runs (5 atoms, 19 bands): from 47 s to 2.3 min (both of those: 178 irreducible k-points) on 4 vCPUs (AMD EPYC), summing to 3.9 min.", "BoltzTraP2, band interpolation and search for valleys (5 atoms, 19 bands, 178 irreducible k-points): 17 s on 4 vCPUs (AMD EPYC).", "Together these used 42 vCPU-hours."]}}